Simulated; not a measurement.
{"formula": "SrV6O11", "space_group": "Cc", "property": "band gap", "method": {"name": "HSE06, without phonons or spin–orbit coupling", "program": "dft", "known_error": "In our tests on seven magnetic oxides of Ti or V, HSE06's gap was 0.9 to 2.2 eV wider than the measured one."}, "notes": ["The least direct gap is taken within one spin.", "HSE06's band edges were sought on its k-mesh, at points where the ground state's bands lie at or near their edges, and where its own levels pointed to a narrower gap. So a place that symmetry doesn't fix is usually taken from those bands, and is only rough.", "HSE06 can hold up moments and open a false gap in a compound that is really a metal, as many with one d electron or a mixed valence are.", "Coordinates of k are in the reciprocal axes of the conventional cell.", "The remaining notes are on the crystal's structure and ground state.", "r²SCAN+U can choose the wrong magnetic order, or give one to a crystal that really has none.", "With a U, an order of the d orbitals can distort a crystal far more than it really does."], "structure": {"cell": {"a": 5.865, "b": 9.997, "c": 13.029, "beta": 90.26}, "sites": [["Sr", "4a", 0, 0.1691, 0], ["V", "4a", 0.0009, 0.4993, 0.6049], ["V", "4a", 0.0057, 0.0025, 0.7487], ["V", "4a", 0.0057, 0.1631, 0.4974], ["V", "4a", 0.0069, 0.499, 0.893], ["V", "4a", 0.2531, 0.2481, 0.7483], ["V", "4a", 0.2553, 0.2507, 0.2496], ["O", "4a", 0.0029, 0.1624, 0.3396], ["O", "4a", 0.0041, 0.1622, 0.6572], ["O", "4a", 0.006, 0.3272, 0.1674], ["O", "4a", 0.01, 0.3251, 0.8309], ["O", "4a", 0.0104, 0.3491, 0.4991], ["O", "4a", 0.2326, 0.4223, 0.9997], ["O", "4a", 0.2444, 0.0841, 0.8317], ["O", "4a", 0.2449, 0.085, 0.1671], ["O", "4a", 0.2698, 0.0825, 0.4989], ["O", "4a", 0.2746, 0.4138, 0.3309], ["O", "4a", 0.2761, 0.4141, 0.6697]], "relaxed_in": "r²SCAN+U (U = 1 eV on V)", "starting_structure": "a measured one from the Crystallography Open Database"}, "values": {"band_gap_eV": 1.47, "gap_type": "indirect, but nearly direct", "valence_top_at": "near k = (0.5, 0.33, −0.33)", "conduction_bottom_at": "zone-boundary point k = (0, 1, 0)", "least_direct_gap_eV": 1.49, "least_direct_gap_at": "zone-boundary point k = (0, 1, 0)", "sizes_of_the_largest_moments_within_atomic_spheres_μB": {"V": 1.47}}, "ground_state": {"method": "r²SCAN+U", "program": "dft", "energy_above_hull_meV_per_atom": 5, "band_gap_eV": 0.38, "magnetic_order": "ferrimagnetic"}, "notes_on_the_results": {"notes": ["Both edges belong to the majority spin.", "The remaining notes are on the crystal's structure and ground state.", "The crystal's structure is within 0.1 Å of space group Ama2.", "The crystal's relaxation began in space group P6_3mc with 36 atoms in the primitive cell, and didn't keep that symmetry."]}, "run_times": {"this_property": ["HSE06 single point with band energies (36 atoms, 30 k-points, bands at 3 k-points, spin-polarised): 15 min on 32 vCPUs (AMD EPYC)."]}}